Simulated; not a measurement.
{"formula": "C20H8N2S4", "space_group": "P2_1", "property": "effective masses", "method": {"name": "r²SCAN+rVV10 without spin–orbit coupling or phonons, as the bare bands' conductivity masses, averaged over each edge's carriers at 300 K", "program": "The DFT code and BoltzTraP2 26.3.1"}, "notes": ["A carrier's mass is the harmonic mean over directions.", "The distance to the next band is the least at one k-point, among the states within 0.1 eV of the edge.", "Values are capped at 50 mₑ. A heavier mass is only rough, and the interpolation's noise can make it far too light.", "Coordinates of k are in the reciprocal axes of the conventional cell."], "caution": "The crystal's structure or ground state is in some doubt; see the notes after the results.", "values": {"electron_mass_mₑ": 5.3, "electron_masses_by_direction_mₑ": {"along b": 1.9, "at 19° from [10−1]": 37, "at 15° from [101]": "over 50"}, "electron_density_of_states_mass_mₑ": 4.8, "effective_density_of_conduction_states_at_300_K_per_cm3": 2.7e+20, "conduction_bottom_at": "zone-boundary point k = (0, 0, 0.5)", "distance_to_the_next_conduction_band_eV": 0.06, "hole_mass_mₑ": 11, "hole_masses_by_direction_mₑ": {"along b": 3.8, "at 18° from [10−1]": "over 50", "at 14° from [101]": "over 50"}, "hole_density_of_states_mass_mₑ": 11, "effective_density_of_valence_states_at_300_K_per_cm3": 9.3e+20, "valence_top_at": "near k = (0.42, 0.45, 0.39)", "distance_to_the_next_valence_band_eV": 0.0}, "structure": {"cell": {"a": 12.464, "b": 4.85, "c": 13.243, "beta": 97.3}, "sites": [["C", "2a", 0.0042, 0.0219, 0.099], ["C", "2a", 0.0178, 0.6829, 0.5882], ["C", "2a", 0.0323, 0.3466, 0.8324], ["C", "2a", 0.0445, 0.8838, 0.6592], ["C", "2a", 0.0459, 0.4724, 0.2939], ["C", "2a", 0.0513, 0.6748, 0.2162], ["C", "2a", 0.1402, 0.3326, 0.3321], ["C", "2a", 0.1505, 0.7245, 0.1809], ["C", "2a", 0.2411, 0.3745, 0.2949], ["C", "2a", 0.2466, 0.5772, 0.2166], ["C", "2a", 0.3543, 0.158, 0.9356], ["C", "2a", 0.3749, 0.2936, 0.5814], ["C", "2a", 0.3881, 0.8335, 0.7988], ["C", "2a", 0.3926, 0.642, 0.7192], ["C", "2a", 0.4179, 0.2634, 0.2891], ["C", "2a", 0.4236, 0.4666, 0.211], ["C", "2a", 0.4557, 0.1874, 0.9093], ["C", "2a", 0.4766, 0.4005, 0.5976], ["C", "2a", 0.4773, 1, 0.8319], ["C", "2a", 0.4881, 0.6036, 0.6758], ["H", "2a", 0.0414, 0.676, 0.947], ["H", "2a", 0.0703, 0.5785, 0.5418], ["H", "2a", 0.1151, 0.3435, 0.8158], ["H", "2a", 0.1257, 0.9642, 0.6776], ["H", "2a", 0.3173, 0.2712, 0.9925], ["H", "2a", 0.3432, 0.1435, 0.5253], ["H", "2a", 0.4586, 0.8366, 0.4444], ["H", "2a", 0.514, 0.3358, 0.9437], ["N", "2a", 0.3267, 0.2218, 0.33], ["N", "2a", 0.3379, 0.6206, 0.1763], ["S", "2a", 0.1171, 0.0979, 0.4245], ["S", "2a", 0.1399, 0.9831, 0.0908], ["S", "2a", 0.2821, 0.9007, 0.8668], ["S", "2a", 0.2905, 0.4353, 0.6612]], "relaxed_in": "r²SCAN+rVV10", "starting_structure": "a measured one from the Crystallography Open Database"}, "ground_state": {"method": "r²SCAN+rVV10", "program": "dft", "energy_above_hull_meV_per_atom": 231, "magnetic_order": "none"}, "notes_on_the_results": {"notes": ["Electrons, whose edge lies at the zone-boundary point k = (0, 0, 0.5): 1.87 mₑ along b, 37.0 at 19° from [10−1] and 170 at 15° from [101], with a harmonic mean of 5.28. Their density-of-states mass, with all bands and valleys, is 4.85 mₑ. At the edge's own wavevector, the next band lies 0.09 eV higher. Among the states within 0.1 eV of the edge, that vertical distance falls to about 0.06 eV.", "Holes, whose edge lies at a point near k = (0.42, 0.45, 0.39): 3.84 mₑ along b, 59 at 18° from [10−1] and 220 at 14° from [101], with a harmonic mean of 10.7. Their density-of-states mass, with all bands and valleys, is 11.1 mₑ. At the edge's own wavevector, the next band lies 0.02 eV lower. Among the states within 0.1 eV of the edge, that vertical distance falls to zero.", "The remaining notes are on the crystal's structure and ground state.", "In our tests on crystals of molecules, so narrow a gap in r²SCAN+rVV10 was typically 25 to 40% narrower than HSE06's, which may itself be too narrow."], "on_the_method": {"known_error": "We have no test on crystals of molecules or on bands as narrow as its electrons' and holes', whose masses depend strongly on the functional, and whose real carriers often hop as small polarons."}}, "run_times": {"this_property": ["r²SCAN+rVV10 single point with band energies, 6 runs (68 atoms, 12 k-points): from 17 s (bands at 1 k-point) to 7.0 min (bands at 320 k-points) on 16 vCPUs, summing to 19 min.", "BoltzTraP2, band interpolation and Boltzmann transport (68 atoms, 8 bands, 248 irreducible k-points): 3 s on 4 vCPUs (AMD EPYC).", "Together these used 5.1 vCPU-hours."]}}